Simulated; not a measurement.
{"formula": "C5H7Cl2N5", "space_group": "Pnma", "property": "orbital make-up of the electronic states", "method": {"name": "r²SCAN+rVV10, with Löwdin's projections of the states", "program": "our DFT code", "known_error": "In our tests on 61 crystals, our DFT code and VASP agreed within 0.05 eV on a centre and 1 point on a share nine times in ten, but another choice of orbitals often changes a share by 10 to 60% of itself, and typically moves a centre by 0.1 eV, or by 0.3 for an early metal's d and 0.7 for a metal's p."}, "notes": ["Our DFT code projects the states on free atoms' orbitals, made orthogonal by Löwdin's method, and our own script averages over energy, so counts and shares are approximate.", "A shell's centre is the mean energy of the middle 80% of its filled states, over all its element's atoms, and its marks are the means around their 10% and 90% points. Its count includes its share of the bonds, so a formally empty shell has one too.", "What a shell has below the lowest energy that is counted, as in the 2s bands of N, O and F, is left out, so its count can be short.", "Energies are from the valence-band top, and states are counted down to −12 eV. A shell may have gaps between its marks, so its centre is a mean and needn't be a level. Weight in a distant band can pull a mark far out, and the centre too.", "The shares of the highest filled and the lowest empty state are means over any states that are degenerate with them. Those within 0.3 eV can differ, since a flatter band nearby can outweigh that state.", "The rest of the states lies in shells that aren't named, such as most elements' outer s, or in no orbital, as between the atoms.", "The remaining notes are on the crystal's structure and ground state.", "In a crystal of molecules, the gap in r²SCAN+rVV10 was typically 35 to 45% narrower than by G₀W₀ in our tests."], "structure": {"cell": {"a": 13.359, "b": 6.347, "c": 9.4}, "sites": [["C", "4c", 0.0777, 0.25, 0.2159], ["C", "4c", 0.0808, 0.25, 0.451], ["C", "4c", 0.1281, 0.25, 0.6752], ["C", "4c", 0.1842, 0.25, 0.4568], ["C", "4c", 0.2385, 0.25, 0.3287], ["H", "4c", 0.0414, 0.25, 0.1126], ["H", "4c", 0.1254, 0.25, 0.7898], ["H", "4c", 0.2146, 0.25, 0.112], ["H", "4c", 0.2847, 0.25, 0.6349], ["H", "4c", 0.3719, 0.25, 0.2203], ["H", "4c", 0.3786, 0.25, 0.408], ["H", "4c", 0.4748, 0.25, 0.8772], ["N", "4c", 0.0245, 0.25, 0.3328], ["N", "4c", 0.0481, 0.25, 0.5893], ["N", "4c", 0.1788, 0.25, 0.2116], ["N", "4c", 0.2111, 0.25, 0.5975], ["N", "4c", 0.3363, 0.25, 0.3163], ["Cl", "4c", 0.3031, 0.25, 0.942], ["Cl", "4c", 0.4398, 0.25, 0.6109]], "relaxed_in": "r²SCAN+rVV10", "starting_structure": "a measured one from the Crystallography Open Database"}, "values": {"filled_shells": {"C 2p": {"electrons_per_atom": 2.1, "centre_eV": -6.15, "lower_mark_eV": -9.4, "upper_mark_eV": -1.7}, "H 1s": {"electrons_per_atom": 0.5, "centre_eV": -7.39, "lower_mark_eV": -9.6, "upper_mark_eV": -4.7}, "N 2p": {"electrons_per_atom": 3.3, "centre_eV": -5.75, "lower_mark_eV": -9.6, "upper_mark_eV": -1.7}, "Cl 3p": {"electrons_per_atom": 5.7, "centre_eV": -0.93, "lower_mark_eV": -1.5, "upper_mark_eV": -0.4}}, "shares_within_0.3_eV_of_the_valence_band_top_percent": {"Cl 3p": 61, "C 2p": 27, "N 2p": 11, "the rest": 1}, "shares_within_0.3_eV_of_the_conduction_band_bottom_percent": {"C 2p": 58, "N 2p": 36, "the rest": 5}, "shares_of_the_highest_filled_state_percent": {"Cl 3p": 57, "C 2p": 31, "N 2p": 10, "the rest": 1}, "shares_of_the_lowest_empty_state_percent": {"C 2p": 58, "N 2p": 36, "Cl 3p": 1, "the rest": 5}}, "ground_state": {"method": "r²SCAN+rVV10", "program": "our DFT code", "energy_above_hull_meV_per_atom": 125, "magnetic_order": "none"}, "run_times": {"this_property": ["Our DFT code, r²SCAN+rVV10 single point with density of states (76 atoms, 36 k-points, 270-point k-mesh for the density of states): 4.1 min on 16 vCPUs (Intel Xeon)."]}}